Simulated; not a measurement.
{"formula": "Hf4Fe3Ir", "space_group": "Pmmm", "property": "altermagnetism and spin splitting", "method": {"name": "r²SCAN", "program": "dft", "known_error": "Its classing of a given order agreed with a second analysis for all 137 antiferromagnets in our tests, so it is as sure as the calculated order and structure."}, "notes": ["The values leave out spin–orbit coupling.", "The remaining notes are on the crystal's structure and ground state.", "r²SCAN puts the magnetic metals Cr, Fe and Co too low in energy beside many of their compounds, so one that has been made can seem unstable, most of all where that element is among its competing phases.", "r²SCAN can give a metal moments that are too large, or that the real one lacks, and can choose the wrong order."], "caution": "The crystal's structure or ground state is in some doubt; see the notes after the results.", "values": {"is_altermagnet": false, "largest_spin_moment_within_a_sphere_μB": 1.38}, "structure": {"cell": {"a": 3.199, "b": 4.494, "c": 8.943}, "sites": [["Hf", "1a", 0, 0, 0], ["Hf", "1c", 0, 0, 0.5], ["Hf", "2r", 0, 0.5, 0.2411], ["Fe", "1f", 0.5, 0.5, 0], ["Fe", "2s", 0.5, 0, 0.2508], ["Ir", "1h", 0.5, 0.5, 0.5]], "relaxed_in": "r²SCAN", "starting_structure": "a calculated one from the Alexandria database"}, "ground_state": {"method": "r²SCAN", "program": "dft", "energy_above_hull_meV_per_atom": 68, "magnetic_order": "antiferromagnetic"}, "notes_on_the_results": {"notes": ["In the calculated order, spins are opposed in half of the Fe1–Fe2 pairs at 3.18 Å and in none of the Fe1–Fe1 pairs at 3.20 Å. An element's sites are numbered as they come in the structure. The real crystal's pattern can be another.", "It isn't an altermagnet, since a translation takes one spin's atoms to the other's, which makes the two spins' bands the same at every k-point. None of the orders that were searched is one.", "The remaining notes are on the crystal's structure and ground state.", "In its magnetic order, a distortion strains the crystal by up to 0.9% and shifts atoms by up to 0.01 Å, which is averaged out in the structure that is given."]}}